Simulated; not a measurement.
{"formula": "Hf4RhCu", "space_group": "P4/mmm", "property": "electric field gradients and quadrupole couplings", "method": {"name": "r²SCAN", "program": "dft", "known_error": "In our tests on 74 crystals, 83 quadrupole couplings of various elements lay typically 10% from the measured ones, and within 25% four times in five, though small ones can be far off."}, "notes": ["The gradients are for atoms at rest. Vzz is the tensor's principal value of largest size. A coupling is the size of eQVzz/h, for the isotope's tabulated quadrupole moment Q (Stone, IAEA, INDC(NDS)-0833, 2021). A site's number counts its element's sites in the structure's order.", "Spin–orbit coupling is left out, which can move the gradients at and beside Hf. In our tests it moved some heavy elements' by next to nothing, and Bi's in Bi₂Se₃ by over half."], "caution": "Some of these results are doubtful; see the notes after them.", "structure": {"cell": {"a": 3.213, "c": 10.837}, "sites": [["Hf", "2g", 0, 0, 0.3421], ["Hf", "2h", 0.5, 0.5, 0.1531], ["Rh", "1a", 0, 0, 0], ["Cu", "1d", 0.5, 0.5, 0.5]], "relaxed_in": "r²SCAN", "starting_structure": "a calculated one from the Alexandria database"}, "values": {"sites": {"Hf1": {"Vzz_1e21_V_per_m2": 6.47, "asymmetry": 0.0, "isotope": "177Hf", "quadrupole_coupling_size_MHz": 527, "highest_NQR_line_MHz": 113}, "Hf2": {"Vzz_1e21_V_per_m2": -0.71, "asymmetry": 0.0, "isotope": "177Hf", "quadrupole_coupling_size_MHz": 57.6, "highest_NQR_line_MHz": 12.3}, "Rh": {"Vzz_1e21_V_per_m2": -2.4, "asymmetry": 0.0}, "Cu": {"Vzz_1e21_V_per_m2": -3.96, "asymmetry": 0.0, "Vzz_axis": "along c", "isotope": "63Cu", "quadrupole_coupling_size_MHz": 21.1, "highest_NQR_line_MHz": 10.5}}}, "ground_state": {"method": "r²SCAN", "program": "dft", "energy_above_hull_meV_per_atom": 4, "magnetic_order": "none"}, "notes_on_the_results": {"notes": ["By Löwdin's projections, Cu's d orbitals hold 9.66 electrons, and dxy + dx²−y² − (dxz + dyz)/2 − dz² is −0.02, with z along the axis of Vzz. These counts move charge from anions to cations, so they compare only between sites with like neighbours, and to about 0.03 electron. A positive imbalance makes Vzz more positive, but uneven p orbitals, which aren't counted, often outweigh it.", "At Hf1, Hf2 and Rh, a coarser mesh of k-points may change the gradient by up to a quarter, or by 0.04 × 10²¹ V/m² where it is small."]}, "run_times": {"this_property": ["r²SCAN single point with electric field gradients (6 atoms, 3,380 k-points): 24 s on 16 vCPUs (AMD EPYC).", "r²SCAN single point with electric field gradients (6 atoms, 1,568 k-points): 40 s on 4 vCPUs (AMD EPYC).", "r²SCAN single point (6 atoms, 726 k-points): 23 s on 4 vCPUs (AMD EPYC).", "Together these used 11 vCPU-minutes."]}}